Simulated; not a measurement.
{"film": "amorphous In–Zn oxide (In:Zn = 1:3)", "defect": "an oxygen vacancy", "method": "Plane-wave PAW DFT in VASP 6.6.1, with the potentials In_d, Ga_d_GW, Zn, O and H, at 450 eV, in a periodic amorphous cell of about 72 metal atoms, made self-consistent at the one k-point (¼, ¼, ¼). Each run begins with a rough one in PBEsol, which in a charged cell gives a BRMIX warning, as it starts from neutral atoms. Every run is a single point at a structure that r²SCAN relaxed in our DFT code, in a cell that a learned potential had quenched. A defect's structure is a minimum from a search about one site. It needn't be the lowest there, nor its charge the stable one. The cell has one defect for about 100 O, and a uniform background cancels any charge. Its O are matched to the perfect film's by the least movement, which also names any vacant site, and a distance from the defect is from the nearest of that site and its H. r²SCAN and LAK are meta-GGAs, and HSE06 is a screened hybrid. A hyperfine coupling, as ESR or ENDOR sees it, is between the cell's one unpaired electron and a nucleus, with the atoms at rest, scalar relativity and no spin–orbit coupling. It has an isotropic (Fermi contact) part and a dipolar one, and its principal values include both. The core's polarisation is included for O, and left out for the metals. The nuclear g-factors are 5.586 for ¹H, −0.758 for ¹⁷O, 1.231 for ¹¹⁵In, 1.344 for ⁶⁹Ga and 0.350 for ⁶⁷Zn, from PySCF's table. An atom's spin is that within its own sphere, so the atoms' spins add up to less than one, and H's small sphere holds only about 37% of a neutral H atom's. The spread is the share of the atoms over which the spin lies, by the participation ratio of their spins' sizes. The pattern's standard deviation is that in field of all the ESR lines together, resolved splittings included, from the couplings of all the cell's In, Ga and H, taken as those isotopes, over all directions, at a g of 2 and in a much greater field. It isn't one line's width, and where one nucleus gives most of it, ESR may see separate lines. In, Ga and Zn count as bonded to O within 2.65, 2.35 and 2.5 Å, and to H within 2.45, 2.2 and 2.25, and H to O within 1.3.", "film's_making": "The film is modelled by 7 cubic, periodic and stoichiometric cells of 153 atoms, with no surface and no hydrogen of their own. A learned potential cooled each from a melt, at 30 K/ps from 1,900 to 700 K, at no pressure. Most compositions were cooled more slowly, but those like this one then tend to crystallise. 3 more of this film's cells were dropped for beginning to crystallise. r²SCAN relaxed the cells to zero pressure, though a cube keeps a shear stress of about 1 GPa, and aged them: it put a vacancy (neutral, and +2) or a proton at each O, or a hydride beside each metal atom, relaxed, undid that and relaxed again, and kept any form that was over 0.04 eV lower with no O–O or metal–metal bond. A wider search can still find lower ones. A sputtered or ALD film isn't made so, and its structure may differ.", "known_errors": "Such a form is almost never the stable one, and many sites have none. Of about 2,100, 99% lay over the mean of the two neighbouring charges in HSE06, and a neutral H atom by 1.7 to 3.2 eV. In eight small radicals in r²SCAN, each element's largest principal values were on average within 3% of those of PySCF with all electrons. In another, whose spin lies in a p orbital of O, r²SCAN's isotropic part there was 50% too large, and HSE06's 4%. At a Zn with spin in its d shell, the core's term that is left out can exceed the isotropic coupling. In six defects' cells in r²SCAN, four k-points moved the largest isotropic coupling by at most 3%, though in three the gap closed, so a larger cell, which wasn't tried, might not hold the electron so. LAK's and HSE06's values are at r²SCAN's structure, and would differ at their own. No second code has repeated a film.", "lab_check": "Against the largest principal values at ten nuclei, of interstitial Zn in ZnSe, H in CaF₂, muonium in MgO and the radicals ZnH, GaO and InO, HSE06's median miss was 5%, with eight within 30%, which passes our bars of 15% and three quarters. r²SCAN's was 5%, and LAK's 6%. But the only Ga and In among them, in GaO and InO, were 46 and 68% too small in HSE06, 30 and 44% in r²SCAN, and 10 and 12% in LAK. We found no measured coupling of a vacancy, or in a film.", "series": "Hyperfine couplings: oxygen vacancies in amorphous In–Zn oxide (In:Zn = 1:3)", "cell": {"name": "cell 1, site 89", "atoms_with_no_defect": "In18 Zn54 O81", "side_Å": 12.35, "film's_density_g/cm³": 6.03}, "charge": "+1", "metals_about_the_vacant_site_in_the_perfect_film": "InZn3", "atoms_within_4_Å_of_the_defect_or_described_below,_by_their_numbers_in_this_cell,_xyz_in_Å": "the vacant site: 0.00 0.00 0.00; Zn 63: 1.17 1.00 0.36; O 139: 1.42 -0.84 -0.35; In 9: -0.16 -0.96 -1.81; Zn 67: -1.60 1.22 -0.48; Zn 52: 1.15 -1.61 1.54; O 125: -2.29 -0.33 -1.47; O 73: -2.34 0.75 1.23; O 78: 0.65 0.76 -2.90; O 105: -0.01 -0.91 2.93; Zn 58: -1.88 -0.87 2.30; O 142: 1.55 1.54 2.19; O 91: 2.31 2.21 -0.61; O 95: 0.16 -3.17 1.11; O 147: -1.18 -2.89 -1.50; Zn 39: 1.30 2.51 -2.25; O 120: -0.89 3.38 1.12; Zn 50: -1.72 -3.24 0.32; Zn 53: 3.37 -1.81 -0.02; O 144: -2.40 2.37 -1.91; O 115: -3.06 -2.09 1.21; In 15: -3.99 -0.36 0.29", "about_this_form": ["In r²SCAN this form's highest filled level lies over the conduction edge or within 0.6 eV of it, so in a larger cell the band may take its electrons."], "electrons": "one more than O²⁻, OH⁻, H⁻ and H₂ need", "energy_over_the_mean_of_the_two_neighbouring_charges'_forms_in_HSE06_in_dft,_which_is_positive_if_this_form_is_never_the_stable_one_eV": 0.09, "spin's_spread": {"r²SCAN": 0.107, "LAK": 0.089, "HSE06": 0.084}, "atom_with_the_most_spin_in_its_sphere": {"r²SCAN": "Zn 67", "LAK": "Zn 67", "HSE06": "Zn 67"}, "nuclei,_which_are_any_H_and_the_atoms_with_the_most_spin_or_contact_density": [{"nucleus": "⁶⁷Zn of atom 67", "neighbours": "O at 1.92, 1.97 and 2.00 Å; nearest metal Zn at 2.49 Å", "from_the_defect_Å": 2.06, "in_the_perfect_film": "O at 1.94, 1.96, 1.98 and 2.03 Å; nearest metal Zn at 2.62 Å", "moved_from_there_Å": 0.22, "spin_in_s,_p_and_d": {"r²SCAN": "0.047 0.046 0.007", "LAK": "0.053 0.053 0.005", "HSE06": "0.054 0.050 0.007"}, "isotropic_coupling_MHz": {"r²SCAN": 216, "LAK": 231, "HSE06": 239}, "principal_values_MHz": {"r²SCAN": [206, 209, 232], "LAK": [219, 223, 250], "HSE06": [228, 231, 257]}}, {"nucleus": "⁶⁷Zn of atom 63", "neighbours": "O at 1.93, 1.95 and 1.98 Å; nearest metal Zn at 2.85 Å", "from_the_defect_Å": 1.58, "in_the_perfect_film": "O at 1.90, 1.93, 1.96 and 2.20 Å; nearest metal Zn at 2.64 Å", "moved_from_there_Å": 0.68, "spin_in_s,_p_and_d": {"r²SCAN": "0.031 0.031 0.009", "LAK": "0.033 0.035 0.009", "HSE06": "0.036 0.034 0.008"}, "isotropic_coupling_MHz": {"r²SCAN": 143, "LAK": 144, "HSE06": 158}, "principal_values_MHz": {"r²SCAN": [136, 137, 156], "LAK": [135, 137, 160], "HSE06": [150, 151, 172]}}, {"nucleus": "¹⁷O of atom 139", "neighbours_(and_how_many_O_each_metal_has)": "Zn at 1.98 Å (3 O), Zn at 2.06 Å (4 O), In at 2.16 Å (5 O), Zn at 2.21 Å (4 O)", "from_the_defect_Å": 1.69, "in_the_perfect_film": "Zn at 2.00 Å (4 O), Zn at 2.02 Å (4 O), Zn at 2.13 Å (4 O), In at 2.16 Å (5 O)", "moved_from_there_Å": 1.6, "spin_in_s,_p_and_d": {"r²SCAN": "0.007 0.046 0.000", "LAK": "0.007 0.052 0.000", "HSE06": "0.009 0.047 0.000"}, "isotropic_coupling_MHz": {"r²SCAN": -67.5, "LAK": -69.1, "HSE06": -75.4}, "principal_values_MHz": {"r²SCAN": [-58.1, -58.6, -85.7], "LAK": [-60.0, -60.1, -87.1], "HSE06": [-65.2, -65.7, -95.3]}}, {"nucleus": "¹⁷O of atom 73", "neighbours_(and_how_many_O_each_metal_has)": "Zn at 1.92 Å (3 O), Zn at 1.99 Å (4 O), Zn at 2.02 Å (4 O), In at 2.20 Å (6 O)", "from_the_defect_Å": 2.75, "in_the_perfect_film": "Zn at 1.94 Å (4 O), Zn at 1.97 Å (4 O), Zn at 1.98 Å (4 O), In at 2.18 Å (6 O)", "moved_from_there_Å": 0.16, "spin_in_s,_p_and_d": {"r²SCAN": "0.004 0.036 0.000", "LAK": "0.004 0.041 0.000", "HSE06": "0.005 0.035 0.000"}, "isotropic_coupling_MHz": {"r²SCAN": -39.1, "LAK": -40.8, "HSE06": -42.1}, "principal_values_MHz": {"r²SCAN": [-31.8, -32.1, -53.4], "LAK": [-33.0, -33.2, -56.0], "HSE06": [-34.5, -34.9, -56.8]}}, {"nucleus": "¹¹⁵In of atom 9", "neighbours": "O at 2.07, 2.16, 2.19, 2.21 and 2.24 Å; nearest metal Zn at 2.93 Å", "from_the_defect_Å": 2.05, "in_the_perfect_film": "O at 2.10, 2.11, 2.16, 2.19 and 2.20 Å; nearest metal Zn at 2.95 Å", "moved_from_there_Å": 0.27, "spin_in_s,_p_and_d": {"r²SCAN": "0.009 0.002 0.002", "LAK": "0.007 0.002 0.002", "HSE06": "0.011 0.003 0.002"}, "isotropic_coupling_MHz": {"r²SCAN": 271, "LAK": 194, "HSE06": 312}, "principal_values_MHz": {"r²SCAN": [263, 265, 284], "LAK": [184, 188, 209], "HSE06": [302, 305, 329]}}, {"nucleus": "¹¹⁵In of atom 15", "neighbours": "O at 2.16, 2.18, 2.19, 2.20, 2.24 and 2.45 Å; nearest metal Zn at 2.96 Å", "from_the_defect_Å": 4.02, "in_the_perfect_film": "O at 2.18, 2.18, 2.18, 2.20, 2.24 and 2.31 Å; nearest metal Zn at 2.87 Å", "moved_from_there_Å": 0.09, "spin_in_s,_p_and_d": {"r²SCAN": "0.004 0.000 0.000", "LAK": "0.003 0.000 0.000", "HSE06": "0.004 0.000 0.000"}, "isotropic_coupling_MHz": {"r²SCAN": 122, "LAK": 85, "HSE06": 108}, "principal_values_MHz": {"r²SCAN": [121, 121, 122], "LAK": [84, 85, 86], "HSE06": [107, 108, 109]}}], "ESR_pattern's_standard_deviation_mT": {"whole": {"r²SCAN": 34.6, "LAK": 24.6, "HSE06": 36.9}, "without_the_nucleus_that_adds_most": {"r²SCAN": 20.7, "LAK": 14.4, "HSE06": 18.4}}, "run_times": ["r²SCAN single point with spin, and hyperfine couplings, in VASP (152 atoms): 1,137 s on 16 vCPUs (Intel Xeon).", "LAK single point with spin, and hyperfine couplings, in VASP (152 atoms): 927 s on 16 vCPUs (Intel Xeon).", "HSE06 single point with spin, and hyperfine couplings, in VASP (152 atoms): 2,786 s on 32 vCPUs (AMD EPYC)."]}